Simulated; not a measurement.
{"title": "On fluorinated α-Al₂O₃(0001), with 15.3 F per nm², one Al atom takes 1 DME", "sort": "ligand addition", "process": "A model of a step in thermal atomic layer etching. Materials and reagents are varied systematically, so this pair needn't be a known or workable etch.", "surface": "fluorinated α-Al₂O₃(0001), with 15.3 F per nm². The reacting atom is one of the top Al atoms, chosen for its bonds to F. It starts with 3 O and 3 F as neighbours, of which no F is terminal.", "notation": "Each energy is that of its equation's right side less the left, so it's negative where energy is released. What isn't in square brackets is a gas. DME is 1,2-dimethoxyethane.", "series": [{"series": "On fluorides and fluorinated surfaces, a metal atom takes 1 DME", "what_changes": "the surface", "here": "fluorinated α-Al₂O₃(0001), with 15.3 F per nm²"}, {"series": "On fluorinated α-Al₂O₃(0001), with 15.3 F per nm², one Al atom takes 1 of a neutral base", "what_changes": "the ligand", "here": "DME"}], "method": {"slab": "The slab was cut from the bulk crystal, with 4 Al–O₃–Al layers, of which the lowest is held. Each outer Al and its three O were replaced by three F. Its back has the same ending, which is held too. For this record DFT relaxed all but the 28 held atoms of the slab's 126 (Al₄₂O₄₂F₄₂), in a periodic cell of 12.58 by 12.58 Å at 120° (1.37 nm²) that is 25 Å high.", "dft": "Plane-wave PAW DFT in our DFT code, with a cutoff of 570 eV (around which the plane waves fade out), the Γ point alone, Gaussian smearing of 0.02 eV and a dipole correction. Each gas is one molecule in a box, at the same cutoff. Structures were converged on r²SCAN+rVV10's own forces, to 0.03 eV/Å unless a doubt says otherwise, by our optimiser, in which a learned potential only chooses the next point. Each energy is then a single point with a search for lower electronic states, magnetic ones included. The values in HSE06-D3(BJ), rev-vdW-DF2, RPBE and ωB97M-V are such single points on r²SCAN+rVV10's structures, and not those methods' own minima or saddles. RPBE has no dispersion term, so can put a state that dispersion binds, as it does a large adsorbed molecule, far too high.", "search": "Each changed surface was searched with the potential PET-MAD-S 1.6, learned from r²SCAN without spin, with D3(BJ) added, in 144 to 480 relaxations from random starts, short hot dynamics, ligands placed anew and hops of anions. Only forms in which every ligand is whole and bonded to the reacting atom, and no other metal atom has moved by over 1.6 Å, were counted. Those counts include a deeper search, from new starts and with more moves of anions, for the surface without its Al atom and 3 F. The vacancy was also searched without the limit on moves, which gained 0.1 eV at most. Molecules' shapes and spins were searched with the learned potential OrbMol-v2. DFT relaxed the lowest one or few of each, and its own lowest is given. A lower form may exist."}, "known_errors": ["This sort of step hasn't been checked against measurements on surfaces.", "A search with twice the effort and another seed led DFT to a form of one of the changed surfaces over 0.1 eV lower in 11 of 46 repeated cases (by up to 1.33 eV). Those repeats were made without any deeper search. On halides, slabs with 1.5 to 2.1 times the atoms changed 12 cases' energies by 0.076 eV on average (2.1% of their mean size), and by at most 0.22. VASP, on the same structures and where it found the same total moments, changed 26 cases' energies by 0.035 eV on average (1.3% of their mean size), and by at most 0.18. A finer k-mesh changed 24 cases' energies by 0.007 eV on average (0.2% of their mean size), and by at most 0.08.", "With two or more ligands on the atom, one search alone can miss a far lower form. ", "Molecules and crystals passed our check of the changes between like cases, against measured or tabulated enthalpies, which include the vibrations that these energies lack. r²SCAN+rVV10's mean errors, with their shares of the enthalpies' mean size, were 0.17 eV (5%) for 19 sublimations of halides, 0.10 eV (9%) for 13 gaseous dimers and adducts, 0.31 eV (33%) for 9 gas reactions that each exchange two to four F for Cl (half of it from InF₃ alone) and 0.33 eV (35%) for 4 reactions that form gaseous acetylacetonates. In the first two groups its values mostly lie above the enthalpies. On r²SCAN+rVV10's structures the four shares were 4, 8, 50 and 52% in HSE06-D3(BJ); 11, 10, 39 and 46% in rev-vdW-DF2; 43, 42, 41 and 53% in RPBE; 4, 5, 35 and 24% in ωB97M-V.", "Energies are electronic ones, extrapolated to no smearing, with no zero-point, thermal or entropy terms and no spin–orbit coupling. They hold for this slab and coverage, and the slab's size wasn't varied for this case.", "These are differences between minima. No barrier was calculated, nor any decomposition of the ligands, and each gas is the one written molecule, though some would condense or form larger ones."], "doubts": ["Its metal atoms are sixfold, under a closed layer of bridging F, so it's probably far less reactive than a rough fluorinated surface."], "values": [{"quantity": "energy to take up the last ligand", "definition": "[the starting surface] + DME → [the surface with 1 DME on its Al atom]", "eV": {"r²SCAN+rVV10": 0.16, "HSE06-D3(BJ)": 0.36, "rev-vdW-DF2": 0.2, "RPBE": 1.2, "ωB97M-V": 0.01}, "agreement": "The 4 methods with dispersion agree on the sign, and span 0.35 eV, at least twice the size of r²SCAN+rVV10's value. RPBE, without dispersion, has the same sign as r²SCAN+rVV10."}, {"quantity": "energy for the atom to leave with its ligands", "definition": "[the surface with 1 DME on its Al atom] → [the surface without its Al atom and 3 F] + AlF₃(DME)", "eV": {"r²SCAN+rVV10": 2.92, "HSE06-D3(BJ)": 2.68, "rev-vdW-DF2": 2.33, "RPBE": 0.34, "ωB97M-V": 2.95}, "agreement": "The 4 methods with dispersion agree on the sign, and span 0.62 eV, or 21% of r²SCAN+rVV10's value. RPBE, without dispersion, has the same sign as r²SCAN+rVV10."}, {"quantity": "energy for the atom to leave as its plain halide", "definition": "[the starting surface] → [the surface without its Al atom and 3 F] + AlF₃", "eV": {"r²SCAN+rVV10": 4.86, "HSE06-D3(BJ)": 4.6, "rev-vdW-DF2": 4.01, "RPBE": 2.45, "ωB97M-V": 4.67}, "agreement": "The 4 methods with dispersion agree on the sign, and span 0.85 eV, or 17% of r²SCAN+rVV10's value. RPBE, without dispersion, has the same sign as r²SCAN+rVV10."}, {"quantity": "energy of the whole removal from this site", "definition": "[the starting surface] + DME → [the surface without its Al atom and 3 F] + AlF₃(DME)", "eV": {"r²SCAN+rVV10": 3.09, "HSE06-D3(BJ)": 3.03, "rev-vdW-DF2": 2.52, "RPBE": 1.55, "ωB97M-V": 2.96}, "agreement": "The 4 methods with dispersion agree on the sign, and span 0.57 eV, or 18% of r²SCAN+rVV10's value. RPBE, without dispersion, has the same sign as r²SCAN+rVV10."}], "notes": ["In the search for the surface with 1 DME on its Al atom, the learned potential met a form 0.70 eV below its own lowest, in which a ligand was no longer bonded to the reacting atom, and which DFT didn't calculate. That form was passed over, so the state may be metastable.", "With 1 DME, the Al atom has moved 1.6 Å from its site, and is already partly removed."], "states": {"about": "All of these are r²SCAN+rVV10's, unless a key names another method. An atom's number is its place in the cell, and a bonded neighbour is any atom within about 1.3 times the sum of the covalent radii. A slab's gap and edges are those of the whole thin slab at its k-points, surface states and underside included, so they aren't the material's own. Where a molecule has no bound empty level, its LUMO is a state of its box. The dipole is the whole cell's, and is positive where its positive end is on top. Numbers differ from state to state. Positions are those of the reacting atom, its ligands and their bonded neighbours, or of the atoms around a vacancy, with the vacuum along +z.", "each": [{"state": "the starting surface", "formula": "Al₄₂O₄₂F₄₂", "bonded_neighbours_Å": {"Al104": "F113 1.76, F116 1.76, F120 1.76, O79 1.92, O74 1.92, O73 1.92"}, "bonds_that_tie_it_to_the_surface_Å": {"Al104": [1.76, 1.76, 1.76, 1.92, 1.92, 1.92]}, "bader_charges_e": {"Al104": 2.62}, "gap_eV": {"r²SCAN+rVV10": 7.71, "HSE06-D3(BJ)": 8.7}, "band_edges_from_the_vacuum_eV": {"r²SCAN+rVV10": {"highest_filled": -9.32, "lowest_empty": -1.61}, "HSE06-D3(BJ)": {"highest_filled": -10.19, "lowest_empty": -1.5}}, "dipole_e_Å": -0.04, "positions_Å": "O73 1.11 0.96 10.24; O74 0.28 -1.44 10.24; O79 -1.39 0.48 10.24; Al104 0.00 0.00 11.48; F113 1.52 -0.31 12.31; F116 -1.03 -1.15 12.31; F120 -0.49 1.47 12.31"}, {"state": "the surface with 1 DME on its Al atom", "formula": "Al₄₂C₄H₁₀O₄₄F₄₂", "other_starts_relaxed_by_dft_lie_higher_by_eV": [0.0], "bonded_neighbours_Å": {"Al104": "F120 1.70, F116 1.71, F113 1.71, O131 1.94, O127 1.94"}, "bonds_that_tie_it_to_the_surface_Å": {"Al104": [1.7, 1.71, 1.71]}, "ligands'_bonds_to_metal_atoms_Å": ["DME: O127–Al104 1.94, O131–Al104 1.94"], "rise_from_its_starting_place_Å": 1.61, "bader_charges_e": {"Al104": 2.63, "O127": -1.22, "O131": -1.22, "sum over the ligands": 0.08}, "gap_eV": {"r²SCAN+rVV10": 5.15, "HSE06-D3(BJ)": 6.11}, "band_edges_from_the_vacuum_eV": {"r²SCAN+rVV10": {"highest_filled": -5.67, "lowest_empty": -0.52}, "HSE06-D3(BJ)": {"highest_filled": -6.57, "lowest_empty": -0.47}}, "dipole_e_Å": 2.26, "positions_Å": "Al104 0.00 0.11 13.09; F113 1.50 -0.39 12.44; F116 -0.97 -1.15 12.46; F120 -0.42 1.58 12.37; O127 -1.33 0.23 14.50; C128 -2.57 -0.50 14.69; C129 -1.21 1.36 15.37; C130 0.18 1.95 15.14; O131 0.96 0.87 14.59; C132 2.37 0.92 14.91; H133 -3.40 0.13 14.39; H134 -2.64 -0.77 15.75; H135 -2.52 -1.38 14.06; H136 -2.00 2.09 15.14; H137 -1.33 1.00 16.40; H138 0.18 2.78 14.42; H139 0.63 2.27 16.08; H140 2.86 0.15 14.33; H141 2.77 1.89 14.64; H142 2.46 0.73 15.98"}, {"state": "DME", "formula": "C₄H₁₀O₂", "bader_charges_e": {"O5": -1.12}}, {"state": "the surface without its Al atom and 3 F", "formula": "Al₄₁O₄₂F₃₉", "bonded_neighbours_Å": {"O74": "Al96 1.75, Al70 1.79, Al62 1.88", "O79": "Al92 1.75, Al69 1.79, Al62 1.88", "O73": "Al95 1.75, Al67 1.79, Al62 1.88", "Al96": "O74 1.75, O78 1.82, O83 1.86, F112 1.85, F118 1.86", "Al92": "O79 1.75, O76 1.82, O82 1.86, F106 1.85, F116 1.86", "Al95": "O73 1.75, O81 1.82, O88 1.86, F115 1.85, F111 1.86", "F116": "Al103 1.78, Al92 1.86", "F111": "Al99 1.78, Al95 1.86"}, "gap_eV": {"r²SCAN+rVV10": 6.72, "HSE06-D3(BJ)": 7.78}, "dipole_e_Å": 0.28, "positions_Å": "O73 7.45 11.89 10.23; O74 6.58 9.39 10.23; O79 4.84 11.39 10.23; Al92 4.46 12.93 10.98; Al95 8.96 11.46 10.98; Al96 5.44 8.29 10.98; F111 8.82 12.80 12.26; F116 3.37 12.13 12.26"}, {"state": "AlF₃(DME)", "formula": "AlC₄H₁₀O₂F₃", "other_starts_relaxed_by_dft_lie_higher_by_eV": [0.08], "bonded_neighbours_Å": {"Al1": "F3 1.67, F4 1.67, F2 1.68, O5 1.97, O9 2.21"}, "bader_charges_e": {"Al1": 2.62, "F2": -0.88, "F3": -0.88, "F4": -0.89, "O5": -1.21, "O9": -1.16}, "homo_lumo_gap_eV": {"r²SCAN+rVV10": 7.14, "HSE06-D3(BJ)": 7.69}, "positions_Å": "Al1 7.32 7.27 9.71; F2 6.70 6.33 8.46; F3 6.08 7.38 10.81; F4 8.80 6.63 10.16; O5 7.75 8.66 8.37; C6 7.18 8.71 7.05; C7 8.46 9.86 8.71; C8 9.08 9.61 10.06; O9 8.02 9.05 10.82; C10 8.38 8.76 12.17; H11 6.67 7.76 6.90; H12 6.48 9.54 6.99; H13 7.99 8.84 6.33; H14 7.74 10.69 8.75; H15 9.22 10.06 7.95; H16 9.91 8.90 10.00; H17 9.42 10.55 10.51; H18 9.22 8.06 12.20; H19 7.50 8.30 12.62; H20 8.63 9.69 12.69"}, {"state": "AlF₃", "formula": "AlF₃", "bonded_neighbours_Å": {"Al1": "F4 1.63, F3 1.63, F2 1.63"}, "bader_charges_e": {"Al1": 2.6, "F4": -0.87}}]}, "run_times": ["r²SCAN+rVV10 relaxation in our DFT code, with the learned potential PET-MAD choosing the steps, 5 runs (122 to 142 atoms): 31 to 106 s each on 16 vCPUs (AMD EPYC, Intel Xeon).", "r²SCAN+rVV10 single point in our DFT code, with a search for lower electronic states, 5 runs (122 to 142 atoms): 44 to 281 s each on 16 vCPUs (AMD EPYC, Intel Xeon).", "search for low forms with the learned potential PET-MAD and D3(BJ), 5 runs (122 to 142 atoms): 1,350 to 4,270 s each on 16 vCPUs (AMD EPYC, Intel Xeon).", "search for low forms with the learned potential PET-MAD and D3(BJ) (126 atoms): 1,660 s on 32 vCPUs (Intel Xeon).", "rev-vdW-DF2 single point in our DFT code, with a search for lower electronic states, 4 runs (122 to 142 atoms): 33 to 85 s each on 16 vCPUs (AMD EPYC, Intel Xeon).", "RPBE single point in our DFT code, with a search for lower electronic states, 4 runs (122 to 142 atoms): 27 to 38 s each on 16 vCPUs (AMD EPYC).", "HSE06-D3(BJ) single point in our DFT code, with a search for lower electronic states, 3 runs (122 to 126 atoms): 11 to 13 s each on one H200.", "ωB97M-V single point in our DFT code, with a search for lower electronic states, 3 runs (122 to 126 atoms): 25 to 26 s each on one H200.", "HSE06-D3(BJ) single point in our DFT code, with a search for lower electronic states (142 atoms): 14 s on one H100.", "ωB97M-V single point in our DFT code, with a search for lower electronic states (142 atoms): 35 s on one H100.", "search for a molecule's low forms with the learned potential OrbMol-v2, 3 runs (4 to 20 atoms): 21 to 85 s each on 8 vCPUs (AMD EPYC, Intel Xeon).", "r²SCAN+rVV10 relaxation of a molecule in our DFT code, with the learned potential OrbMol-v2 choosing the steps, 4 runs (4 to 20 atoms): 13 to 62 s each on 16 vCPUs (AMD EPYC, Intel Xeon).", "r²SCAN+rVV10 single point of a molecule in our DFT code, with a search for lower electronic states, 2 runs (4 to 16 atoms): 29 to 47 s each on 8 vCPUs (AMD EPYC).", "rev-vdW-DF2 single point of a molecule in our DFT code, with a search for lower electronic states, 2 runs (4 to 16 atoms): 18 to 30 s each on 8 vCPUs (AMD EPYC).", "RPBE single point of a molecule in our DFT code, with a search for lower electronic states, 2 runs (4 to 16 atoms): 10 to 15 s each on 8 vCPUs (AMD EPYC).", "HSE06-D3(BJ) single point of a molecule in our DFT code, with a search for lower electronic states (16 atoms): 13 s on one H200.", "ωB97M-V single point of a molecule in our DFT code, with a search for lower electronic states (16 atoms): 20 s on one H200.", "r²SCAN+rVV10 single point of a molecule in our DFT code, with a search for lower electronic states, 2 runs (20 atoms): 59 to 64 s each on 16 vCPUs (Intel Xeon).", "rev-vdW-DF2 single point of a molecule in our DFT code, with a search for lower electronic states (20 atoms): 37 s on 16 vCPUs (AMD EPYC).", "RPBE single point of a molecule in our DFT code, with a search for lower electronic states (20 atoms): 27 s on 16 vCPUs (Intel Xeon Platinum 8488C).", "HSE06-D3(BJ) single point of a molecule in our DFT code, with a search for lower electronic states (20 atoms): 11 s on one H100.", "ωB97M-V single point of a molecule in our DFT code, with a search for lower electronic states (20 atoms): 18 s on one H100.", "HSE06-D3(BJ) single point of a molecule in our DFT code, with a search for lower electronic states (4 atoms): 20 s on 8 vCPUs (AMD EPYC).", "ωB97M-V single point of a molecule in our DFT code, with a search for lower electronic states (4 atoms): 63 s on 8 vCPUs (AMD EPYC)."]}